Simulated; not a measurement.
{"formula": "Sc6RuP2", "space_group": "P-62m", "property": "Mössbauer parameters", "of": {"nucleus": "99Ru"}, "method": {"name": "r²SCAN", "program": "dft", "known_error": "In our tests its isomer shifts missed 11 measured ones by 0.06 mm/s on average, of a range of 1.9."}, "notes": ["The parameters are for atoms at rest. Velocities are for the γ ray of 89.4 keV. The coupling is eQVzz, for the excited level's tabulated quadrupole moment Q of +231 mb (Stone, IAEA, INDC(NDS)-0833, 2021).", "The hyperfine field rests on the calculated magnetic order, leaves out its orbital and dipolar parts, which can be as large, and isn't given as a value. In our tests on two oxides, with parallel spins, it was 0.9 and 2.9 times the measured one.", "The isomer shift is against Ru metal, from the density at the nucleus by a straight line that is fitted to the measured shifts of 11 sites. Four of those are complex ions, which we calculated in salts of our own choice. We haven't compared this nucleus's calculated couplings with measured ones.", "The gradients are those of the magnetic state, whose order, uneven filling of the orbitals or slight distortion can give a site a gradient or an asymmetry that the structure's symmetry forbids."], "caution": "The crystal's structure or ground state is in some doubt; see the notes after the results.", "values": {"sites": {"Ru": {"isomer_shift_mm_per_s": 0.32, "quadrupole_coupling_mm_per_s": 0.7, "Vzz_1e21_V_per_m2": 9.03, "asymmetry": 0, "Vzz_axis": "along c", "contact_hyperfine_field_T": null}}}, "structure": {"cell": {"a": 7.209, "c": 3.852}, "sites": [["Sc", "3f", 0.4119, 0, 0], ["Sc", "3g", 0.7483, 0, 0.5], ["Ru", "1a", 0, 0, 0], ["P", "2d", "1/3", "2/3", 0.5]], "relaxed_in": "r²SCAN", "starting_structure": "a calculated one from the Open Quantum Materials Database"}, "ground_state": {"method": "r²SCAN", "program": "dft", "energy_above_hull_meV_per_atom": 56, "magnetic_order": "ferromagnetic", "kind_of_order_is_decided_in_this_method": false}, "notes_on_the_results": {"notes": ["At Ru the calculation gives a contact hyperfine field of −7.2 T, counted as positive along the crystal's net spin moment.", "By Löwdin's projections, Ru's d orbitals hold 7.58 electrons, and dxy + dx²−y² − (dxz + dyz)/2 − dz² is −0.05, with z along the axis of Vzz. These counts move charge from anions to cations, so they compare only between sites with like neighbours, and to about 0.03 electron. A positive imbalance makes Vzz more positive, but uneven p orbitals, which aren't counted, often outweigh it.", "The remaining notes are on the crystal's structure and ground state.", "The magnetic order is undecided, since the lowest states are too close to rank with confidence. DFT often gives a metal weak moments that the real one lacks, so this one's may not be real."]}, "run_times": {"this_property": ["r²SCAN single point with electric field gradients, 2 runs (9 atoms, spin-polarised): 61 s (1,377 k-points) and 86 s (3,024 k-points) on 16 vCPUs (AMD EPYC).", "r²SCAN single point (9 atoms, 624 k-points, spin-polarised): 2.3 min on 4 vCPUs (AMD EPYC).", "Together these used 48 vCPU-minutes."]}}